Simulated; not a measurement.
{"property": "capture of carriers at a defect's level", "host": "β-Si₃N₄", "formula": "Si3N4", "space_group": "P6_3/m", "defect": "Cr on a site of Si", "symbol": "Cr_Si", "level": "(0/-1)", "series": ["Capture at the levels of Cr_Si in β-Si₃N₄", "Capture at the (0/-1) level of Cr_Si in β-Si₃N₄, alone and with a neighbouring defect", "Capture at the (0/-1) level of defects on a site of Si in β-Si₃N₄", "Capture at the (0/-1) level of Cr on a cation's site, in several hosts"], "method": "Every value is calculated by DFT, and not measured, in our plane-wave PAW DFT code. Each is under its method's name: the screened hybrid HSE06; DD-r²SCAN, which is r²SCAN with a share of 1/ε∞ = 0.248 of unscreened exact exchange; the middle-range hybrid HISS; or plain r²SCAN, whose gap is too narrow. The cell has 168 sites, on r²SCAN's lattice, with one mean-value k-point and smooth cutoffs centred on 480 eV (HSE06 and HISS) and 510 eV (DD-r²SCAN and r²SCAN). Each charge's start came from a search of many sites, shapes and spins in r²SCAN and HSE06. HSE06 relaxed those starts. To find two states that a downhill path joins, one charge's structure is then given the other charge and relaxed. Each method relaxed both states at those spins, and followed each along the line through the minima, with closed shells kept unpolarised. Lower electronic states were searched for at both minima's structures, and not at the other points. The points take a looser SCF tolerance than the default, which moved a test's energy by under 0.2 meV. Where the carrier leaves its orbital on the defect, the difference of the two curves is extended as a straight line. Levels have Kumagai and Oba's correction (Phys. Rev. B 89, 195205), and count from that method's own band edges. The ions beyond the cell are added, as a second vibration that a point charge displaces, to the relaxation energies, Huang–Rhys factors, light, barriers and cross-sections. Cross-sections follow Alkauskas, Yan and Van de Walle (Phys. Rev. B 90, 075202), on each method's anharmonic curves. All take HSE06's electron–phonon coupling with the bands within 26 meV of the edge, uncorrected for the cell's charge, and a point charge's Sommerfeld factor at HSE06's harmonic mean mass. That analysis is by our own code. There is no spin–orbit coupling, dispersion term, vibrational entropy or narrowing of the gap by vibrations.", "lab_check": {"result": "This kind missed most of the marks that were set before it was compared with measurements. Only its levels passed. The figures are HSE06's, mostly for Si, Ge and GaN, and no gate oxide or silicon nitride was checked.", "levels": "Passed in HSE06 and DD-r²SCAN, and missed in the other two. 55 of 57 were found, and missed by 0.13 eV on average (10% of the gap), and by up to 0.67. DD-r²SCAN's missed by 0.13, HISS's by 0.18 and r²SCAN's by 0.28. Differences within a host missed by 0.14 eV, which is 90% of their mean size, though those over 0.2 eV had the right sign in 93% of pairs. The only three in oxides (Ga₂O₃ and ZnO) were all about 0.4 eV too shallow (34 to 71% of their depth). HSE06's gaps of GaN and AlN are 8% too narrow, and the other hybrids' 5 to 16% too wide. Oxides' gaps may be further off.", "relaxation_energies": "Missed. 20 were too large by 0.17 eV on average (53% of the measured mean), as an offset and not a factor, and the other hybrids' were larger still. In GaN about 0.07 eV of that comes from how the measured ones are defined. Changes within a host were good to 28%, and those over 0.1 eV had the right sign in 96% of pairs. Ten phonon energies were 37% too low, largely as they leave out the ions beyond the cell.", "light": "Missed. All 16 energies were too low, by 0.45 eV on average (17%; DD-r²SCAN's missed by 12% and HISS's by 11%) and by up to 1.3 in ZnO, though changes over 0.2 eV within a host all had the right sign. Ten widths in GaN were within 11% on average, but their order was unreliable.", "cross_sections": "Missed badly. 30 of 44 got a value. The 16 that release under three times their relaxation energy were off by a median factor of 10, and by up to 10⁵. The other 14 were off by a median factor of about 6,000, and by up to 10¹⁰ or more, nearly all too low, as were all 7 at attractive centres.", "barriers": "Missed. The cross-sections' own had a value for only 11, which missed by 0.02 eV on average, or as much as their size. Of the 16 classical barriers on the curves, 8 were under 0.1 eV, and the rest were 0.12 to 2.3 eV. So a high barrier or a small cross-section here doesn't show that the real capture is slow."}, "known_error": "A random sample, of 69 levels of 25 defects, was repeated in HSE06 in a cell about twice as large, at one k-point. In gaps over 2 eV the levels moved by 0.3% of the gap on average, the relaxation energies by 1.5% of their mean and the barriers by 5% of theirs. In narrower gaps those were 1.3%, 7% and 27%, the last mostly in a few cases. Cross-sections typically moved under twofold, but at worst by over 10⁵ (in Ge). By the later, fuller set of those repeats, about one in nine distances between the minima, and one in seven Huang–Rhys factors, moved by 10% or more. Searching 26 crossings in all coordinates changed their barriers by about 20% of their mean, and lowered 5 by over 0.1 eV. In a small cell, VASP's HSE06 repeated 172 sums of the two relaxation energies to 0.3% of their mean in the wider gaps, and to 0.5% in the narrower. In one more it ended in another electronic state, and was 55% higher. A barrier that rests on an extended curve is rough. Searching 47 defects again, with three times the random moves, found a state that was over 0.1 eV lower at 5 of their 154 stable charges (3%), all in oxides.", "definitions": "Q is the mass-weighted distance along the straight line from the higher charge's minimum (x = 0) to the lower's (x = 1). A charge's relaxation energy is its energy at the other's structure above its own minimum. Its phonon energy is from the cell's curvature along Q about that minimum, and its Huang–Rhys factor counts the phonons in its relaxation. A barrier on the curves is the least classical energy at which the two states meet, with the carrier at its band's edge. Tunnelling or a crossing off the line can make a real activation energy far lower, and a repulsive centre's field adds to it. Marcus's is (released − λ)²/4λ, for the mean relaxation energy λ, where the two are within twofold. A capture is inverted if it releases more than the final charge's relaxation energy. Light's energies are vertical ones, between the level and that band's edge. They're given where they lie in the gap and both charges keep the carrier on the defect, and don't show that it glows. A width is at half height, for a Gaussian. It takes one vibration along the line for all those in the cell, and so is narrower than they would give wherever soft and stiff ones both take part. A cross-section is for direct capture by many phonons alone, into one final structure, and is the coefficient over √(3kT/m), with the density-of-states mass. It leaves out capture through excited or hydrogen-like states, other vibrations, Auger capture and light, so a real one can be far larger. The carrier is taken to be in its band, though many oxides trap holes by themselves. A host's atom between the sites, with an empty site beside it, has sometimes just swung aside by about 1 Å, with its bonds whole. A small v is a vacancy.", "band_gap_eV": {"HSE06": 5.77, "DD-r²SCAN": 6.95, "HISS": 6.62, "r²SCAN": 4.99}, "level_above_valence_band_eV": {"HSE06": 2.55, "DD-r²SCAN": 2.84, "HISS": 2.67, "r²SCAN": 2.28}, "distance_between_the_minima_u½Å": {"HSE06": 1.2, "DD-r²SCAN": 1.27, "HISS": 1.21, "r²SCAN": 1.21}, "longest_move_of_an_atom_Å": {"HSE06": 0.13, "DD-r²SCAN": 0.13, "HISS": 0.13, "r²SCAN": 0.12}, "part_of_each_relaxation_energy_from_ions_beyond_the_cell_eV": 0.21, "states": [{"charge": 0, "net_spin_μB": 2, "structure_in_HSE06": "One Cr lies on a 4-fold site of Si, with 4 N at 1.79 to 1.84 Å.", "relaxation_energy_eV": {"HSE06": 0.87, "DD-r²SCAN": 0.94, "HISS": 0.96, "r²SCAN": 0.8}, "phonon_energy_meV": {"HSE06": 63, "DD-r²SCAN": 63, "HISS": 67, "r²SCAN": 59}, "Huang_Rhys_factor": {"HSE06": 12.0, "DD-r²SCAN": 13.0, "HISS": 13.0, "r²SCAN": 12.0}}, {"charge": -1, "net_spin_μB": 3, "structure_in_HSE06": "One Cr lies on a 4-fold site of Si, with 4 N at 1.89 to 1.91 Å.", "relaxation_energy_eV": {"HSE06": 0.87, "DD-r²SCAN": 0.95, "HISS": 0.98, "r²SCAN": 0.8}, "phonon_energy_meV": {"HSE06": 61, "DD-r²SCAN": 61, "HISS": 65, "r²SCAN": 58}, "Huang_Rhys_factor": {"HSE06": 12.0, "DD-r²SCAN": 14.0, "HISS": 13.0, "r²SCAN": 12.0}}], "electron_capture": {"reaction": "Cr_Si(0) + e⁻ → Cr_Si(-1)", "centre": "neutral", "energy_released_eV": {"HSE06": 3.22, "DD-r²SCAN": 4.11, "HISS": 3.95, "r²SCAN": 2.71}, "barrier_rests_on_an_extended_curve_in": "HSE06, DD-r²SCAN, HISS and r²SCAN", "barrier_on_the_curves_eV": {"DD-r²SCAN": "over 2.5"}, "Marcus's_barrier_eV": {"HSE06": 1.58, "DD-r²SCAN": "over 2.5", "HISS": 2.3, "r²SCAN": 1.15}, "emitted_light_eV": {"HSE06": 2.34, "DD-r²SCAN": 3.16, "HISS": 2.98, "r²SCAN": 1.91}, "its_width_at_0_K_eV": {"HSE06": 0.62, "DD-r²SCAN": 0.64, "HISS": 0.66, "r²SCAN": 0.58}, "absorbed_light_that_frees_the_carrier_eV": {"HSE06": 4.08, "DD-r²SCAN": 5.05, "HISS": 4.91, "r²SCAN": 3.51}, "doubts_on_the_cross_section": "In HSE06 the capture releases over three times its relaxation energy, where one vibration gives far too little, and other routes usually take over. The coupling along the line is very weak, as it is where symmetry forbids it, so other vibrations, or a band just past the edge, may carry the capture.", "direct_multiphonon_cross_section_at_300_K_cm²": {"HSE06": "under 1e-24", "DD-r²SCAN": "under 1e-24", "HISS": "under 1e-24", "r²SCAN": "under 1e-24"}, "in_HSE06": {"coupling_eV_per_u½Å": 0.0005, "coupling_taken_at": "Cr_Si(-1)", "Sommerfeld_factor_at_300_K": 1.0}}, "hole_capture": {"reaction": "Cr_Si(-1) + h⁺ → Cr_Si(0)", "centre": "attractive", "energy_released_eV": {"HSE06": 2.55, "DD-r²SCAN": 2.84, "HISS": 2.67, "r²SCAN": 2.28}, "barrier_rests_on_an_extended_curve_in": "HSE06 and DD-r²SCAN", "Marcus's_barrier_eV": {"HSE06": 0.81, "DD-r²SCAN": 0.95, "HISS": 0.75, "r²SCAN": 0.69}, "emitted_light_eV": {"HSE06": 1.68, "DD-r²SCAN": 1.9, "HISS": 1.71, "r²SCAN": 1.48}, "its_width_at_0_K_eV": {"HSE06": 0.61, "DD-r²SCAN": 0.62, "HISS": 0.64, "r²SCAN": 0.58}, "absorbed_light_that_frees_the_carrier_eV": {"HSE06": 3.42, "DD-r²SCAN": 3.79, "HISS": 3.65, "r²SCAN": 3.07}, "doubts_on_the_cross_section": "With the coupling at Cr_Si(-1) instead, HSE06 gives 1.5e-19 cm². An attractive centre often captures much faster through its hydrogen-like states.", "direct_multiphonon_cross_section_at_300_K_cm²": {"HSE06": 8e-22, "DD-r²SCAN": 7.2e-23, "HISS": 1.2e-21, "r²SCAN": 5.1e-21}, "its_range_among_the_hybrids_in_decades": 1.2, "in_HSE06": {"coupling_eV_per_u½Å": 0.0015, "coupling_taken_at": "Cr_Si(0)", "Sommerfeld_factor_at_300_K": 21.0, "coefficient_at_300_K_cm³_per_s": 9.3e-15, "cross_section_cm²": {"150 K": 8.1e-22, "450 K": 1.6e-21}, "its_activation_energy_near_300_K_eV": 0.03}}, "agreement_between_methods": {"the_level_lies": {"in the gap's lower half": "HSE06, DD-r²SCAN, HISS and r²SCAN"}, "the_lower_barrier_on_the_curves_is": {"the hole's": "HSE06, DD-r²SCAN, HISS and r²SCAN"}, "the_electron's_capture_is": {"inverted": "HSE06, DD-r²SCAN, HISS and r²SCAN"}, "the_hole's_capture_is": {"inverted": "HSE06, DD-r²SCAN, HISS and r²SCAN"}, "range_of_λ_among_the_hybrids_as_percent_of_its_mean": 10}, "atoms_in_HSE06": {"orbital_that_takes_the_carrier": "By Löwdin's projections at x = 0.5 and one k-point, which can make like atoms differ, it has 61% on Cr1 (mostly d), 9% on N3 (mostly p), 9% on N4 (mostly p) and 8% on N1 (mostly p), and 0% on the half of the atoms that is furthest from the defect.", "bonds_and_near_distances_that_change_most_Å_from_0_to_-1": ["N1–Cr1 1.790 → 1.894", "N3–Cr1 1.839 → 1.911", "N4–Cr1 1.839 → 1.911", "N2–Cr1 1.833 → 1.888", "Si1–N4 1.713 → 1.659", "Si2–N3 1.713 → 1.660"], "columns": "atom | place at x = 0, in Å from the defect's middle | move to x = 1, in Å | moments at x = 0 and 1, in μB | Bader charges likewise", "nearest_atoms": ["Cr1 | 0.00 0.00 0.00 | -0.06 -0.07 0.00 | 1.83 2.61 | 1.86 1.70", "N1 | 0.27 1.77 0.00 | 0.00 0.02 0.00 | -0.01 0.04 | -2.01 -2.17", "N2 | 1.67 -0.76 0.00 | 0.01 -0.04 0.00 | 0.03 0.04 | -2.07 -2.17", "N3 | -0.80 -0.58 -1.55 | -0.05 0.01 -0.12 | 0.03 0.06 | -2.09 -2.24", "N4 | -0.80 -0.58 1.55 | -0.05 0.01 0.12 | 0.03 0.06 | -2.09 -2.24", "Si1 | 0.05 -0.05 2.94 | -0.01 0.00 0.02 | 0.01 0.03 | 3.19 3.20", "Si2 | 0.05 -0.05 -2.94 | -0.01 0.00 -0.02 | 0.01 0.03 | 3.19 3.20"]}, "curves_in_HSE06": {"columns": "x | Q in u½Å | the cell's energy in eV above its own minimum, of Cr_Si(0) | of Cr_Si(-1). Brackets mark a point that the curve leaves out, as one charge's electrons are changing their state there or before it, and a dash one that wasn't obtained.", "points": ["-1.88 | -2.26 | 2.607 | –", "-1.39 | -1.67 | 1.406 | –", "-0.92 | -1.11 | 0.606 | (2.461)", "-0.45 | -0.55 | 0.145 | 1.418", "0.00 | 0.00 | 0.000 | 0.667", "0.25 | 0.30 | 0.043 | 0.374", "0.50 | 0.60 | 0.169 | 0.165", "0.75 | 0.90 | 0.377 | 0.041", "1.00 | 1.20 | 0.663 | 0.000", "1.46 | 1.76 | 1.384 | 0.137", "1.97 | 2.37 | 2.444 | 0.594", "2.49 | 3.00 | (3.737) | 1.392", "3.06 | 3.68 | – | 2.590"]}, "host_crystal": {"primitive_cell_Å": ["0.0000 0.0000 -2.9061", "3.8027 -6.5865 0.0000", "-7.6055 0.0000 0.0000"], "supercell_matrix": [[0, 2, 1], [0, 1, -1], [-4, -1, 0]], "nearest_image_Å": 13.2, "means_over_directions_in_r²SCAN": {"optical_permittivity": 4.02, "static_permittivity": 7.75, "mean_longitudinal_optical_phonon_meV": 130}, "masses_of_one_band_and_valley_in_HSE06": {"electron": {"density_of_states": 0.71, "harmonic_mean": 0.47}, "hole": {"density_of_states": 1.0, "harmonic_mean": 0.96}}}, "run_times": ["HSE06 relaxation and search for lower electronic states in our DFT code, 3 runs (168 atoms): 21 to 30 s each on one H200.", "HSE06 in our DFT code: both charges' relaxations, the points of both curves, and the searches for lower electronic states (168 atoms): 200 s on one H200.", "HSE06 relaxation of the perfect supercell, and band edges in the primitive cell, in our DFT code (168 atoms): 27 s on one H200.", "HSE06 electron–phonon couplings with the band edges in our DFT code (168 atoms): 114 s on one H200.", "DD-r²SCAN in our DFT code: both charges' relaxations, the points of both curves, and the searches for lower electronic states (168 atoms): 218 s on one H200.", "DD-r²SCAN relaxation of the perfect supercell, and band edges in the primitive cell, in our DFT code (168 atoms): 17 s on one H200.", "HISS in our DFT code: both charges' relaxations, the points of both curves, and the searches for lower electronic states (168 atoms): 220 s on one H200.", "HISS relaxation of the perfect supercell, and band edges in the primitive cell, in our DFT code (168 atoms): 37 s on one H200.", "r²SCAN in our DFT code: both charges' relaxations, the points of both curves, and the searches for lower electronic states (168 atoms): 644 s on 32 vCPUs (AMD EPYC).", "r²SCAN relaxation of the perfect supercell, and band edges in the primitive cell, in our DFT code (168 atoms): 12 s on 32 vCPUs (AMD EPYC)."]}